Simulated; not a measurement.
{"formula": "CrMnRuSb", "space_group": "F-43m", "property": "Mössbauer parameters", "of": {"nucleus": "99Ru"}, "method": {"name": "r²SCAN", "program": "dft", "known_error": "In our tests its isomer shifts missed 11 measured ones by 0.06 mm/s on average, of a range of 1.9."}, "notes": ["The parameters are for atoms at rest. Velocities are for the γ ray of 89.4 keV.", "The hyperfine field rests on the calculated magnetic order, leaves out its orbital and dipolar parts, which can be as large, and isn't given as a value. In our tests on two oxides, with parallel spins, it was 0.9 and 2.9 times the measured one.", "The isomer shift is against Ru metal, from the density at the nucleus by a straight line that is fitted to the measured shifts of 11 sites. Four of those are complex ions, which we calculated in salts of our own choice.", "The values leave out spin–orbit coupling.", "The remaining notes are on the crystal's structure and ground state.", "r²SCAN puts the magnetic metals Cr, Fe and Co too low in energy beside many of their compounds, so one that has been made can seem unstable, most of all where that element is among its competing phases.", "r²SCAN can give a metal moments that are too large, or that the real one lacks, and can choose the wrong order."], "values": {"sites": {"Ru": {"isomer_shift_mm_per_s": -0.61, "quadrupole_coupling_mm_per_s": 0, "contact_hyperfine_field_T": null}}}, "structure": {"cell": {"a": 6.257}, "sites": [["Cr", "4a", 0, 0, 0], ["Mn", "4c", 0.25, 0.25, 0.25], ["Ru", "4b", 0.5, 0.5, 0.5], ["Sb", "4d", 0.75, 0.75, 0.75]], "relaxed_in": "r²SCAN", "starting_structure": "a calculated one from the Open Quantum Materials Database"}, "ground_state": {"method": "r²SCAN", "program": "dft", "energy_above_hull_meV_per_atom": 84, "magnetic_order": "ferrimagnetic"}, "notes_on_the_results": {"notes": ["At Ru the calculation gives a contact hyperfine field of −5.6 T, counted as positive along the crystal's net spin moment.", "By Löwdin's projections, Ru's d orbitals hold 7.73 electrons. These counts move charge from anions to cations, so they compare only between sites with like neighbours, and to about 0.03 electron."]}, "run_times": {"this_property": ["r²SCAN single point with electric field gradients (4 atoms, 25×25×25 k-mesh, spin-polarised): 30 s on 16 vCPUs (AMD EPYC).", "r²SCAN single point with electric field gradients (4 atoms, 19×19×19 k-mesh, spin-polarised): 2.2 min on 4 vCPUs (Intel Xeon).", "r²SCAN single point (4 atoms, 15×15×15 k-mesh, spin-polarised): 86 s on 4 vCPUs (Intel Xeon).", "Together these used 22 vCPU-minutes."]}}